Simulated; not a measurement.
{"formula": "VOCl", "space_group": "Pmmn", "property": "relaxed structure and ground state", "method": {"name": "r²SCAN+rVV10", "program": "dft", "in_general": "The crystal is relaxed with density functional theory in a plane-wave PAW code, using r²SCAN+rVV10, with spin. That is r²SCAN, a meta-GGA functional, with the nonlocal rVV10 term for dispersion forces. DFT starts from a learned potential's guess (PET-MAD or PET-OMat) where that lies near the starting structure, and from the starting structure too where the guess goes far. A few collinear magnetic orders are tried wherever a moment survives, and the relaxation keeps the starting symmetry unless such an order lowers it. All this is at 0 K, for perfectly ordered crystals, without zero-point energy, spin–orbit coupling or a Hubbard U."}, "structure": {"origin_choice": 2, "cell": {"a": 3.292, "b": 3.746, "c": 7.903}, "sites": [["V", "2a", 0.25, 0.25, 0.1163], ["O", "2b", 0.25, 0.75, 0.0472], ["Cl", "2b", 0.25, 0.75, 0.669]], "relaxed_in": "r²SCAN+rVV10", "starting_structure": "a measured one from the Crystallography Open Database", "before_relaxation": {"space_group": "Pmmn", "origin_choice": 2, "cell": {"a": 3.3, "b": 3.78, "c": 7.91}, "sites": [["V", "2a", 0.25, 0.25, 0.1148], ["O", "2b", 0.25, 0.75, 0.0458], ["Cl", "2b", 0.25, 0.75, 0.6721]]}}, "values": {"volume_Å3_per_atom": 16.24, "density_g_per_cm3": 3.49, "formation_energy_eV_per_atom": -2.264, "cohesive_energy_eV_per_atom": 5.3, "band_gap_eV": 0.86, "least_direct_gap_eV": 0.93, "magnetic_order": "antiferromagnetic", "net_spin_moment_μB_per_formula_unit": 0.0, "largest_atomic_spin_moment_μB": 1.48}, "measured": ["Measured at an unlisted temperature: a = 3.300 Å, b = 3.780 Å and c = 7.910 Å (Haase and Brauer, Acta Crystallographica B 31, 2521, 1975; COD 2106692). The relaxed volume is 1.2% smaller. In the measured cell, the relaxed fractional coordinates put every atom within 0.03 Å of its measured place."], "notes_on_the_results": {"notes": ["Relaxed VOCl: space group Pmmn, 6 atoms in the primitive cell, 16.24 Å³ per atom, 3.49 g/cm³", "Neighbours: V has 4 O (2 at 1.95 and 2 at 2.09 Å) and 2 Cl at 2.36 Å [VO₄Cl₂ octahedron, angles 80 to 104°]. O has 4 V (2 at 1.95 and 2 at 2.09 Å). Cl has 2 V at 2.36 Å (88° apart). The shortest V–V distance is 3.10 Å.", "The strongest bonds, judged by their lengths, form layers, and the shortest contact between those is Cl–Cl at 3.65 Å.", "DFT ends in this structure both from the starting structure and from a learned potential's guess.", "Formation energy: −2.264 eV per atom, from bcc V (space group Im-3m), O₂ molecules and Cl₂ molecules.", "Magnetism: antiferromagnetic, with no net moment. Spins are opposed in half of the V–V pairs at 3.10 Å and in all at 3.29 Å. The spins form alternating (110) layers, 2.5 Å apart. The pairs that O bridges at over 140° are V–O–V at 3.75 Å (147°), all opposed. The moments within atomic spheres, whose radii are about 0.4 of each atom's shortest bond and so grow with it, are V ±1.48 μB.", "This is the lowest state found from eight collinear starts. On the structure relaxed from parallel spins, rougher runs with fewer k-points give the states these energies in meV per V, by the share of V–V pairs that are opposed: this order (half at 3.11 Å, all at 3.32 Å, all at 3.74 Å and half at 6.54 Å), −15.2; half at 3.11 Å, none at 3.32 Å, all at 3.74 Å and half at 6.54 Å, −6.4; half at 3.11 Å, all at 3.32 Å, none at 3.74 Å and half at 6.54 Å, −0.9; parallel, 0. With each relaxed and with the full k-points, this state lies 19.2 meV per V below parallel spins. The list leaves out further states, from +0.1 up.", "This order strains the crystal by up to 0.5%, which is averaged out in the structure above.", "Band gap (r²SCAN+rVV10): 0.86 eV, indirect. The least direct gap is 0.93 eV. That is in the zone of the magnetic cell, which is twice as large as the crystal's primitive cell and folds its bands."]}, "run_times": {"this_calculation": ["r²SCAN+rVV10 single point, 13 runs: from 5 s (6 atoms, 80 k-points, spin-polarised) to 37 s (6 atoms, 480 k-points, spin-polarised) on 4 vCPUs, summing to 2.1 min.", "r²SCAN+rVV10 relaxation, 6 runs (spin-polarised): from 6 s (6 atoms, 196 k-points, 2 steps) to 19 s (6 atoms, 432 k-points, 3 steps) on 16 vCPUs, summing to 75 s.", "r²SCAN+rVV10 relaxation (6 atoms, 100 k-points, spin-polarised, 4 steps): 8 s on 4 vCPUs (AMD EPYC).", "r²SCAN+rVV10 single point with band energies, 3 runs (12 atoms, 216 k-points, spin-polarised): from 10 s (bands at 25 k-points) to 16 s (bands at 209 k-points) on 16 vCPUs (AMD EPYC), summing to 37 s.", "Together these used 39 vCPU-minutes."]}}